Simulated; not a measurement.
{"formula": "La2Y2Mg", "space_group": "C2/m", "property": "orbital make-up of the electronic states", "method": {"name": "r²SCAN, with Löwdin's projections of the states", "program": "our DFT code", "known_error": "In our tests on 61 crystals, our DFT code and VASP agreed within 0.05 eV on a centre and 1 point on a share nine times in ten, but another choice of orbitals often changes a share by 10 to 60% of itself, and typically moves a centre by 0.1 eV, or by 0.3 for an early metal's d and 0.7 for a metal's p."}, "notes": ["Our DFT code projects the states on free atoms' orbitals, made orthogonal by Löwdin's method, and our own script averages over energy, so counts and shares are approximate.", "A shell's centre is the mean energy of the middle 80% of its filled states, over all its element's atoms, and its marks are the means around their 10% and 90% points. Its count includes its share of the bonds, so a formally empty shell has one too.", "Energies are from the Fermi level, and states are counted down to −12 eV, or −17 for La 5d and Y 4d. A shell may have gaps between its marks, so its centre is a mean and needn't be a level. Weight in a distant band can pull a mark far out, and the centre too.", "Densities of states are of both spins, and are converged to about 5%, except beside narrow peaks and in dips. Those at the Fermi level are averaged over about 0.1 eV, so beside a steep edge they take in its tail.", "The rest of the states lies in shells that aren't named, such as most elements' outer s, or in no orbital, as between the atoms. Most metals' empty p shells aren't projected on, so their neighbours' counts and shares take in part of that weight.", "The d shells of La and Y are wide enough to take in part of the neighbours' states, so their weight in the filled states and at the Fermi level can be too high.", "The f shell of La is empty in the free atom, so its count is mixed in from other states, and its weight in the filled states and at the Fermi level depends much on the projection."], "structure": {"cell": {"a": 16.593, "b": 5.786, "c": 3.556, "beta": 102.07}, "sites": [["La", "4i", 0.3929, 0, 0.1716], ["Y", "4i", 0.193, 0, 0.4863], ["Mg", "2a", 0, 0, 0]], "relaxed_in": "r²SCAN", "starting_structure": "a calculated one from the Alexandria database"}, "values": {"filled_shells": {"La 5d": {"electrons_per_atom": 2.6, "centre_eV": -0.99, "lower_mark_eV": -2.3, "upper_mark_eV": -0.2}, "La 4f": {"electrons_per_atom": 0.1, "centre_eV": -0.5, "lower_mark_eV": -1.4, "upper_mark_eV": -0.1}, "Y 4d": {"electrons_per_atom": 2.0, "centre_eV": -0.85, "lower_mark_eV": -1.9, "upper_mark_eV": -0.2}}, "states_at_the_fermi_level_per_eV_per_atom": 1.03, "mean_states_per_eV_per_atom_in_ranges_from_the_fermi_level": {"−1.5 to 0 eV": 1.2, "−0.3 to 0 eV": 1.15, "0 to 0.3 eV": 1.03, "0 to 1.5 eV": 1.46}, "shares_at_the_fermi_level_percent": {"La 5d": 41, "Y 4d": 38, "La 4f": 5, "the rest": 16}, "states_at_the_fermi_level_per_eV_per_atom_of_its_element": {"La 5d": 1.06, "La 4f": 0.13, "Y 4d": 0.98}}, "ground_state": {"method": "r²SCAN", "program": "our DFT code", "energy_above_hull_meV_per_atom": 90, "magnetic_order": "none"}, "notes_on_the_results": {"notes": ["Within 1.5 eV of the Fermi level the density of states, per eV and atom and averaged over about 0.1 eV, is highest (1.89) at the upper end of that range. Within 1.5 eV of the Fermi level it is lowest (0.65) at the lower end of that range."]}, "run_times": {"this_property": ["Our DFT code, r²SCAN single point with density of states (5 atoms, 490 k-points, 2,736-point k-mesh for the density of states): 23 s on 16 vCPUs (AMD EPYC)."]}}